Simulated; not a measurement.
{"step": "SiH4* → SiH3* + H*", "covered_by": "Me-amd*, 3 in the cell, or 1.9 a nm²", "abbreviations": {"Me-amd": "N,N'-dimethylacetamidinate, C4H9N2"}, "face": "NiSi(111)", "about": "Part of a network of reactions for the thermal atomic layer deposition of NiSi on itself. The slab was cut from the crystal at rev-vdW-DF2's lattice (a = 5.156, b = 3.364, c = 5.600 Å), and is 8.2 Å thick, with its lowest 57% of atoms held and Ni and Si outermost. In rev-vdW-DF2 it had the lowest surface energy, by only 1 to 3%, of 39 endings of 9 low-index faces that aren't polar, each in its smallest cell, at chemical potentials midway between those of the film's equilibria with its two neighbouring solids. In rev-vdW-DF2's tests of this slab with Cl, CO and an adatom, a finer k-mesh than the energies' moved an energy of adsorption by up to 0.01 eV (0.8%), a wider cell (where the site was the same) by 0.009 eV (0.7%), and more held layers by 0.03 eV (2.3%), where the percentages are of those energies' mean size.", "method": "Plane-wave PAW DFT in our DFT code. rev-vdW-DF2 made the structures and vibrations, from starts that learned potentials proposed, and r²SCAN+rVV10, optB88-vdW and RPBE are single points on those structures. optB88-vdW is close kin to rev-vdW-DF2, so their agreement shows little. RPBE has no dispersion, so it binds large fragments too weakly, to the slab and to each other. A star marks what is adsorbed. Energies are electronic, with no zero-point energy unless they say so. PET-MAD ran with D3 dispersion. The slab is Ni56Si64, with its lowest 68 atoms held, in a cell of 1.54 nm² by 25 Å, with a dipole correction. Its k-mesh is 2×2 shifted for structures and 3×3 shifted for energies, which are extrapolated from a Gaussian smearing of 0.2 eV. Each energy had a search for lower electronic states. rev-vdW-DF2's also tested for a magnet, and the other methods have spin only where it found one. In a bond or a structure the slab's atoms are marked (s) and the layer's (l), and z is from the slab's highest atom under the layer alone. Atoms count as bonded within 1.22 times the sum of their covalent radii plus 0.1 Å, and hollows of different stacking aren't told apart. Wavenumbers are with the slab held still, so by the reduced mass the stretch of a bond to one of its atoms is too low, by up to about half where that atom is much the lighter. The layer is held still too, so the stretch of a heavy atom's bond to one of its light atoms can be several times too low. The layer's copies are spectators, and whatever the equation names is added to them. Every structure has that same count, which stay whole on the slab but are arranged anew, and its energy is taken against the layer alone, as its own search arranged it, which needn't be the lowest way. What is added can squeeze the spectators into the rest of a small cell, which can cost more than on a wide face at this coverage. Only a metal atom that is added, bare or in a complex, may bond to spectators, and not if one of its ligands is their like. Any other bond to one counts as another species, and so as another step. Whether such a layer would form, or last at a process's temperature, isn't tested here. Each reactant and product is at its lowest found, in a cell of its own with the whole layer. But SiH4* was sought by landing the free molecule, so a lower form may lie behind a barrier. A path may pass through such a form, and the values still count from the given one.", "the_layer_alone_in_rev-vdW-DF2": {"copies_by_their_bonds": {"C to 1 Si; N to 1 Si (×2)": 2, "N to 1 Si (×2)": 1}}, "search": "The learned potential PET-MAD began 18 scans and 40 guesses with the bonds half made, tried tops in 176 further arrangements of the spectators, and refined the lowest. DFT tried 3 of its lowest paths, and a lower one may exist. Moves between sites, of the spectators too, are taken to be faster than the step.", "known_errors": ["Against 15 barriers of small molecules on Ru, Rh, Ir and NiAl, derived from measurements (three are those of functionals that match molecular beams, one of them RPBE), the mean absolute error was 0.41 eV (46% of the mean size) in rev-vdW-DF2, 0.50 (55%) in r²SCAN+rVV10, 0.35 (39%) in optB88-vdW and 0.16 (18%) in RPBE. On average rev-vdW-DF2 put the 7 from the gas 0.56 eV (77%) too low, the 5 splittings on the surface 0.29 eV (31%) too low and the 3 recombinations 0.28 eV (22%) too high. In rev-vdW-DF2, 29 differences between them of over 0.2 eV (0.87 on average) were 58% off, and 86% had the right sign. So rev-vdW-DF2 missed our pass mark (0.2 eV and 25%, with differences under 50% off and 85% right in sign). RPBE met it. Trends between faces are barely tested. No measured case had a halogen, a precursor or a large ligand, or was on Mo or a silicide.", "That check is of clean faces. Among spectators only two values were checked, water's binding among O on Ru and CO's barrier to burning among O on Rh (with 0.44 of a layer, against the measured 0.5), and the mean absolute error was 0.18 eV (20% of the mean size) in rev-vdW-DF2, 0.33 (37%) in r²SCAN+rVV10, 0.18 (21%) in optB88-vdW and 0.27 (30%) in RPBE. These are too few for a pass.", "A lower arrangement may exist. A fragment that is no step's reactant has seldom had such a start.", "Of 161 random states and tops on covered faces, a search twice as long from another seed found one lower by over 0.1 eV for 29 (18%), by 1.12 eV at most, and only a higher one for 25. It found one for 1 of the 2 that had none.", "In 14 random cases with no spin in the narrower cells, VASP's r²SCAN+rVV10 gave the saddles' heights over their two ends within 0.008 eV of this program's on average (1.0% of their mean size), and 0.04 eV at worst."], "outcome": "The top is a saddle that was converged on DFT's forces, with a negative curvature along its mode. DFT relaxations from its two sides gave the structures before and after it. Those could stop at 0.05 eV/Å, so either may be a shelf and no true minimum.", "top_above_the_reactants_eV": {"covered": {"rev-vdW-DF2": 0.31, "r²SCAN+rVV10": 0.15, "optB88-vdW": 0.54, "RPBE": 0.57, "range": "0.42 eV, 107% of their mean size (0.39 eV without RPBE)"}, "clean": {"rev-vdW-DF2": 0.2, "r²SCAN+rVV10": 0.15, "optB88-vdW": 0.25, "RPBE": 0.25}}, "top_above_the_free_molecule_eV": {"covered": {"rev-vdW-DF2": 0.02, "r²SCAN+rVV10": -0.07, "optB88-vdW": 0.17, "RPBE": 0.57, "range": "0.64 eV, 308% of their mean size (0.24 eV without RPBE)", "signs": "differ"}, "clean": {"rev-vdW-DF2": -0.07, "r²SCAN+rVV10": -0.13, "optB88-vdW": -0.06, "RPBE": 0.38}}, "top_above_the_products_eV": {"covered": {"rev-vdW-DF2": 1.26, "r²SCAN+rVV10": 1.24, "optB88-vdW": 1.44, "RPBE": 1.88, "range": "0.64 eV, 44% of their mean size (0.20 eV without RPBE)"}, "clean": {"rev-vdW-DF2": 1.41, "r²SCAN+rVV10": 1.59, "optB88-vdW": 1.44, "RPBE": 1.44}}, "reaction_energy_eV": {"covered": {"rev-vdW-DF2": -0.96, "r²SCAN+rVV10": -1.1, "optB88-vdW": -0.89, "RPBE": -1.31, "range": "0.42 eV, 39% of their mean size (0.21 eV without RPBE)", "signs": "agree"}, "clean": {"rev-vdW-DF2": -1.21, "r²SCAN+rVV10": -1.43, "optB88-vdW": -1.19, "RPBE": -1.19}}, "rise_of_the_top_from_the_clean_face_eV": {"rev-vdW-DF2": 0.1, "r²SCAN+rVV10": 0.06, "optB88-vdW": 0.23, "RPBE": 0.19, "range": "0.17 eV, 117% of their mean size (0.17 eV without RPBE)", "signs": "agree"}, "entrance": "PET-MAD pressed the molecule through the layer onto the slab and lifted it off in several ways, and DFT relaxed only the highest point of the lowest one or two, with the height of its centre held and springs that keep its bonds from stretching far, which can raise it. A point whose layer then moved by over 0.8 Å is passed over, so the easiest way in may be lower. It lay 6.3 Å from the slab, and at 0.10 eV against the free molecule in rev-vdW-DF2. It was still 1.5 Å above the layer there, so that energy probably comes from bending the molecule or rearranging the layer, which weren't told apart. It may be a real cost of getting ready to bind, or may be the search's. The layer moved by up to 0.3 Å in that relaxation, so a point further in may lie higher.", "rates": {"about": "By transition-state theory, at kT/h over the highest in free energy of the top and the two sides, with no tunnelling, diffusion or count of equivalent paths. Where two fragments meet, a constant is per site, and is to be multiplied by both coverages. The adsorbate's atoms vibrate harmonically on a rigid slab, with imaginary modes and those under 50 cm⁻¹ raised to that, which understates the entropy of what is loosely bound. They leave out the layer's own vibrations and the entropy of its arrangements.", "°C": [200, 300, 400], "forward": {"rev-vdW-DF2_zero_point_change_to_the_top_eV": -0.04, "rev-vdW-DF2_prefactor_over_the_top_at_300_°C_per_s": "3.8e+10", "log10_rate_constant_per_s": {"rev-vdW-DF2": [7.8, 8.3, 8.6], "r²SCAN+rVV10": [9.5, 9.7, 9.8], "optB88-vdW": [5.3, 6.2, 6.8], "RPBE": [5.0, 5.9, 6.6], "range": [4.5, 3.8, 3.2], "range_without_RPBE": [4.2, 3.5, 3.0]}}, "backward": {"rev-vdW-DF2_zero_point_change_to_the_top_eV": -0.04, "rev-vdW-DF2_prefactor_over_the_top_at_300_°C_per_s": "1.2e+12", "log10_rate_constant_per_s": {"rev-vdW-DF2": [-1.0, 1.3, 2.9], "r²SCAN+rVV10": [-0.8, 1.5, 3.1], "optB88-vdW": [-2.8, -0.2, 1.6], "RPBE": [-7.5, -4.1, -1.7], "range": [6.7, 5.6, 4.8], "range_without_RPBE": [2.0, 1.7, 1.5]}}, "from_the_gas": {"about": "Of an ideal gas that is trapped at every collision, and then either leaves or takes this step, on 15 sites a nm². It assumes a free way to where the path begins, which may be a ready hole in the layer, so the real chance may be orders of magnitude lower.", "collisions_per_site_and_s_at_10_Pa": [14000.0, 13000.0, 12000.0], "log10_chance_per_collision_if_the_way_in_is_free": {"rev-vdW-DF2": [-3.5, -3.4, -3.2], "r²SCAN+rVV10": [-2.4, -2.5, -2.5], "optB88-vdW": [-5.1, -4.7, -4.4], "RPBE": [-9.3, -8.2, -7.4], "range": [6.9, 5.7, 4.9], "range_without_RPBE": [2.7, 2.2, 1.9]}}}, "in_rev-vdW-DF2": {"apart": {"SiH4*": "it lies clear of the slab", "H*": "H to 1 Si", "SiH3*": "Si to 1 Si"}, "along_the_path": {"before": {"eV_against_the_top_on_the_structures_mesh": -0.13, "parting_Si1–H4_Å": 1.66, "bonded": "Si to 2 Ni and 1 Si; H to 1 Ni (×2)"}, "top": {"eV_against_the_top_on_the_structures_mesh": 0.0, "parting_Si1–H4_Å": 2.05, "bonded": "Si to 2 Ni and 1 Si; H to 1 Ni (×2)"}, "after": {"eV_against_the_top_on_the_structures_mesh": -0.26, "parting_Si1–H4_Å": 2.87, "bonded": "Si to 2 Ni and 1 Si; H to 1 Ni; H to 1 Ni and 1 Si"}}, "at_the_top": {"bonds_to_the_slab_Å": {"Si1–Ni(s)": [2.31, 2.33], "Si1–Si(s)": [2.75], "H3–Ni(s)": [1.65], "H4–Ni(s)": [1.5]}, "own_bonds_Å": {"Si1–H2": 1.51, "Si1–H3": 1.65, "Si1–H5": 1.5}, "bader_charge_e": -0.14, "bader_charges_e": {"Si1": 1.9, "H2": -0.65, "H3": -0.53, "H4": -0.2, "H5": -0.66}, "work_function_eV": {"the_layer_alone": 3.22, "with_it": 2.85}, "wavenumbers_cm-1": "480i 147 212 290 399 451 513 636 733 923 1232 1504 1845 2041 2075", "to_the_nearest_spectators_Å": ["H5–H(l) 1.91", "H3–N(l) 2.62", "Si1–H(l) 3.14"], "structure_Å": "Si1 0.00 0.00 1.62; H2 -0.86 0.97 2.39; H3 1.43 0.80 1.54; H4 -0.89 -1.70 0.89; H5 0.46 -0.96 2.68; Ni(s) -0.87 -0.83 -0.34; Si(s) -0.66 1.73 -0.41; Ni(s) 1.44 0.62 -0.10; H(l) 0.76 -2.85 2.74; N(l) 2.62 3.13 1.77; H(l) -2.58 -1.52 2.57"}}, "notes": ["Some of the clean face's values are from a cell of another width.", "On the clean face, the saddle's mode hardly changes the reacting Si–H distance, so it's mainly another motion, such as a turn, a slide or an approach to the slab.", "The two faces' tops are bound in unlike ways, so their difference includes a change of path."], "doubts": ["Some of these results are doubtful; see the notes after them."], "notes_on_the_results": {"doubts": ["In rev-vdW-DF2 1 of 6 starts of SiH4* didn't stay as they were. The lowest of those became SiH3* + H*, 0.49 eV below the given state, which may be short-lived."]}, "run_times": ["a search for a fragment's layers with the learned potential PET-MAD (240 atoms): 5,788 s on 16 vCPUs (AMD EPYC).", "anneals by molecular dynamics, and relaxations with a learned potential, and not DFT (165 atoms): 123 s on one shared H100.", "relaxations with a learned potential, and not DFT (165 atoms): 2 s on one shared H100.", "rev-vdW-DF2 relaxation of a slab in our DFT code, 5 runs (165 atoms): 231 to 584 s each on 16 vCPUs (AMD EPYC, Intel Xeon).", "rev-vdW-DF2 single point on a slab in our DFT code, with a search for lower electronic states, 4 runs (165 to 170 atoms): 68 to 925 s each on 16 vCPUs (AMD EPYC, Intel Xeon).", "a search for a fragment's poses with the learned potential PET-MAD (125 atoms): 537 s on 16 vCPUs (Intel Xeon).", "a search for a step's saddles with the learned potential PET-MAD, 2 runs (125 to 170 atoms): 1,744 to 3,098 s each on 16 vCPUs (AMD EPYC, Intel Xeon).", "a search for a fragment's poses among spectators with the learned potential PET-MAD (170 atoms): 2,558 s on 16 vCPUs (AMD EPYC).", "rev-vdW-DF2 search for a saddle and its ends in our DFT code, with the learned potential PET-MAD choosing the steps, 3 runs (170 atoms): 404 to 3,812 s each on 16 vCPUs (AMD EPYC, Intel Xeon).", "r²SCAN+rVV10 single point on a slab in our DFT code, with a search for lower electronic states, 2 runs (165 to 170 atoms): 362 to 519 s each on 16 vCPUs (Intel Xeon).", "optB88-vdW single point on a slab in our DFT code, with a search for lower electronic states, 2 runs (165 to 170 atoms): 99 to 159 s each on 16 vCPUs (AMD EPYC, Intel Xeon).", "RPBE single point on a slab in our DFT code, with a search for lower electronic states, 2 runs (165 to 170 atoms): 69 to 142 s each on 16 vCPUs (AMD EPYC, Intel Xeon).", "rev-vdW-DF2 force constants of an adsorbate by finite differences in our DFT code (170 atoms): 1,973 s on 16 vCPUs (Intel Xeon)."]}